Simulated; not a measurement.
{"material": "amorphous Si₈₉Ti₁₁ oxide", "family": "silicate glasses and oxynitrides", "design": {"base": "Si", "second": "Ti", "second_percent": 11, "third": null, "third_percent": 0, "fourth": null, "fourth_percent": 0, "nitrogen": 0}, "nominal_atomic_percent": {"O": 66.67, "Si": 29.67, "Ti": 3.67}, "method": "One cell of this glass, which learned potentials quenched from the melt and DFT then relaxed. One cell's values scatter about the glass's. Springs kept the hot anions from pairing. So fast a quench leaves more disorder than a real glass has, and the composition may really crystallise or unmix. VASP then calculated the cells in r²SCAN+rVV10 at one k-point, without spin. A cell counts as relaxed if no force is over 0.15 eV/Å. A learned potential proposes how the ions follow a strain or a field, and directions in which it slides are pinned. That can leave one cell's modulus a fifth too high. The moduli are Voigt's averages, an upper bound. Neighbours are counted within 1.32 times the cation's usual distance to its three nearest anions, and their means are over the cations. The mean bond length averages each kind of bond's median. The formation energy is from the elements' crystals and molecules, whose runs had their own cutoff and k-meshes, with no correction. The electrons' responses are plain r²SCAN's. The spectrum is of independent electrons on a finer mesh, with the empty bands raised by HSE06's shift. Tauc's line is fitted where α is 30,000 to 100,000 per cm, and no gap is given where it ends well below the cells' lowest transitions. The index is at 633 nm, from ε∞ in a finite field, with that spectrum's dispersion.", "check_against_measurements": {"summary": "Against measurements on dense films and bulk glasses of oxides and oxynitrides, this method's mean error, and its root-mean-square error in a change, were: density 1% low and 5% (45 cases); Young's modulus 18% low and 21% (29 cases); index 1% high and 3% (34 cases); dielectric constant κ 3% low and 37% (76 cases); Tauc gap 13% low and 23% (31 cases, and 1 with no value). Over amorphous materials of all sorts, they were 1% high and 2% for 50 bond lengths, and 1% high and 13% for 53 coordination numbers. No formation energy or thermal conductivity was compared.", "properties": {"density": {"bar": "met", "least_change_taken_as_resolved": "12%"}, "Young's modulus": {"bar": "missed, with an error in a change of 21% (23% among films), against a bar of 11% and 64% for predicting no change", "least_change_taken_as_resolved": "26%"}, "refractive index": {"bar": "missed, with an error in a change of 4.1% among films, against a bar of 3.5% and 19% for predicting no change", "least_change_taken_as_resolved": "7%"}, "dielectric constant κ": {"bar": "missed, with an error in a change of 37% (45% among films), against a bar of 15% and 90% for predicting no change", "least_change_taken_as_resolved": "57%"}, "Tauc gap": {"bar": "missed, with an error in a change of 23%, against a bar of 9% and 39% for predicting no change", "least_change_taken_as_resolved": "26%"}, "mean bond length": {"bar": "missed, with an error in a change of 2.7% among films, against a bar of 2% and 22% for predicting no change", "least_change_taken_as_resolved": "4%"}, "mean coordination number": {"bar": "missed, with an error in a change of 13% (15% among films), against a bar of 10% and 69% for predicting no change", "least_change_taken_as_resolved": "17%"}}}, "atoms_in_the_cell": {"O": 68, "Si": 30, "Ti": 4}, "density_g_per_cm3": 2.362, "youngs_modulus_gpa": 65.133, "mean_coordination": 4.0, "mean_bond_length_angstrom": 1.643, "formation_energy_ev_per_atom": -2.989, "static_dielectric_constant": 4.435, "refractive_index": 1.539, "tauc_gap_ev": 5.137, "bulk_modulus_gpa": 40.988, "shear_modulus_gpa": 26.367, "electronic_dielectric_constant": 2.331, "hse06_gap_between_levels_at_gamma_ev": 5.156, "failures": [], "structure_from_the_learned_potential": {"cubic_cell_side_angstrom": 11.432, "positions_angstrom": {"O": [[0.554, 5.276, 3.763], [10.659, 10.896, 0.02], [9.422, 3.973, 10.577], [6.53, 10.927, 1.179], [2.774, 8.305, 6.932], [0.645, 6.798, 7.856], [5.294, 11.182, 5.14], [5.988, 3.778, 6.737], [10.573, 5.927, 5.838], [4.882, 9.649, 7.369], [0.246, 2.07, 11.01], [10.63, 4.63, 8.254], [2.772, 11.072, 7.279], [4.589, 2.222, 5.069], [4.466, 7.703, 2.461], [0.43, 9.245, 7.403], [7.275, 5.984, 6.315], [9.287, 6.397, 9.67], [2.801, 0.877, 9.926], [6.479, 6.794, 3.919], [0.886, 9.88, 2.791], [6.706, 9.174, 3.009], [8.82, 9.683, 1.495], [8.636, 7.844, 5.188], [8.933, 1.306, 10.188], [4.99, 8.656, 4.908], [2.022, 3.243, 4.52], [10.879, 7.582, 3.418], [7.128, 7.921, 9.67], [0.304, 1.087, 3.69], [8.545, 2.783, 3.304], [4.956, 1.347, 0.136], [3.175, 8.763, 0.425], [2.833, 9.391, 9.25], [4.739, 10.43, 10.555], [0.705, 3.277, 2.06], [7.131, 9.637, 6.251], [8.064, 4.437, 8.302], [5.324, 1.177, 2.79], [1.323, 4.698, 6.641], [8.537, 5.363, 3.977], [3.292, 6.141, 0.577], [5.859, 5.822, 8.55], [6.327, 3.979, 4.067], [0.324, 0.006, 6.034], [9.416, 8.915, 10.376], [6.197, 6.078, 11.223], [9.633, 10.113, 6.416], [8.862, 8.174, 7.816], [4.917, 1.06, 8.79], [10.894, 11.42, 8.538], [6.728, 3.609, 10.662], [1.792, 7.507, 2.24], [7.351, 1.906, 1.124], [2.512, 2.476, 7.096], [7.995, 0.075, 3.302], [7.418, 4.586, 1.649], [2.46, 3.524, 0.21], [4.627, 7.735, 9.952], [0.053, 2.559, 5.973], [2.869, 4.623, 2.592], [1.06, 7.499, 5.329], [7.122, 1.811, 5.252], [3.085, 0.286, 3.862], [11.064, 8.46, 0.966], [9.54, 1.112, 5.092], [4.897, 4.129, 1.043], [1.886, 1.067, 1.352]], "Si": [[0.428, 8.377, 2.376], [1.305, 2.478, 0.745], [5.999, 2.985, 5.317], [1.492, 4.089, 3.239], [5.946, 6.846, 9.816], [6.299, 4.618, 0.446], [1.213, 7.951, 6.871], [7.556, 10.318, 2.268], [4.392, 0.561, 10.283], [0.016, 5.478, 7.166], [9.345, 4.849, 9.221], [4.562, 0.84, 4.198], [6.009, 1.016, 1.324], [3.87, 9.069, 10.438], [11.121, 1.206, 5.177], [3.2, 7.511, 1.456], [3.356, 4.591, 1.058], [5.571, 9.793, 5.912], [1.532, 3.219, 6.063], [6.781, 4.991, 7.488], [7.705, 4.178, 3.212], [3.303, 9.598, 7.714], [8.706, 7.867, 9.386], [8.273, 1.421, 4.179], [11.42, 6.551, 4.56], [5.618, 8.093, 3.528], [7.766, 6.501, 4.865], [9.96, 9.469, 0.362], [8.557, 8.924, 6.417], [11.004, 10.566, 7.157]], "Ti": [[1.573, 0.135, 2.873], [3.193, 1.161, 8.136], [10.662, 0.745, 10.202], [8.203, 2.683, 11.109]]}}, "structure_relaxed_by_dft": {"cubic_cell_side_angstrom": 11.427, "positions_angstrom": {"O": [[0.567, 5.289, 3.777], [10.689, 10.899, 11.423], [9.42, 3.965, 10.584], [6.511, 10.915, 1.182], [2.765, 8.31, 6.915], [0.627, 6.81, 7.854], [5.288, 11.163, 5.134], [5.996, 3.763, 6.735], [10.553, 5.912, 5.839], [4.886, 9.639, 7.371], [0.217, 2.097, 11.016], [10.629, 4.629, 8.265], [2.792, 11.084, 7.274], [4.58, 2.211, 5.078], [4.471, 7.693, 2.457], [0.454, 9.276, 7.452], [7.296, 5.963, 6.305], [9.27, 6.394, 9.68], [2.809, 0.874, 9.893], [6.491, 6.775, 3.912], [0.823, 9.886, 2.809], [6.72, 9.15, 2.999], [8.831, 9.709, 1.472], [8.651, 7.83, 5.179], [8.913, 1.29, 10.206], [5.001, 8.636, 4.907], [2.007, 3.236, 4.523], [10.846, 7.562, 3.397], [7.123, 7.927, 9.661], [0.306, 1.133, 3.682], [8.556, 2.768, 3.299], [4.925, 1.34, 0.151], [3.169, 8.767, 0.429], [2.82, 9.382, 9.24], [4.736, 10.418, 10.534], [0.686, 3.298, 2.056], [7.139, 9.624, 6.24], [8.063, 4.427, 8.308], [5.306, 1.169, 2.799], [1.321, 4.711, 6.641], [8.554, 5.349, 3.964], [3.277, 6.137, 0.589], [5.864, 5.825, 8.533], [6.333, 3.96, 4.055], [0.341, 11.424, 6.007], [9.417, 8.925, 10.356], [6.203, 6.064, 11.202], [9.651, 10.095, 6.406], [8.867, 8.155, 7.804], [4.949, 1.068, 8.798], [10.872, 0.04, 8.511], [6.734, 3.586, 10.653], [1.791, 7.526, 2.258], [7.324, 1.905, 1.139], [2.533, 2.503, 7.098], [7.993, 0.065, 3.3], [7.426, 4.566, 1.637], [2.463, 3.51, 0.216], [4.619, 7.727, 9.947], [0.058, 2.551, 6.005], [2.872, 4.607, 2.6], [0.997, 7.547, 5.336], [7.117, 1.799, 5.242], [3.061, 0.279, 3.864], [11.064, 8.453, 0.948], [9.542, 1.105, 5.098], [4.898, 4.125, 1.043], [1.864, 1.065, 1.352]], "Si": [[0.41, 8.374, 2.375], [1.292, 2.483, 0.752], [5.994, 2.974, 5.312], [1.485, 4.092, 3.245], [5.944, 6.847, 9.804], [6.3, 4.605, 0.437], [1.198, 7.972, 6.883], [7.554, 10.307, 2.258], [4.397, 0.558, 10.275], [0.008, 5.48, 7.17], [9.341, 4.846, 9.23], [4.543, 0.828, 4.203], [5.987, 1.01, 1.332], [3.859, 9.061, 10.43], [11.123, 1.213, 5.177], [3.195, 7.513, 1.462], [3.356, 4.584, 1.064], [5.577, 9.778, 5.91], [1.533, 3.229, 6.071], [6.786, 4.981, 7.482], [7.715, 4.163, 3.203], [3.303, 9.599, 7.706], [8.702, 7.868, 9.378], [8.276, 1.408, 4.178], [11.391, 6.557, 4.562], [5.627, 8.075, 3.524], [7.781, 6.486, 4.856], [9.972, 9.477, 0.343], [8.566, 8.911, 6.406], [11.009, 10.578, 7.151]], "Ti": [[1.547, 0.134, 2.877], [3.233, 1.184, 8.117], [10.649, 0.767, 10.188], [8.21, 2.674, 11.132]]}}, "run_times": ["melt and quench on the learned potential PET-MAD-S 1.6 (with VASP's single points, to correct its pressure), 4 runs (99 to 102 atoms): 4,987 to 5,962 s each on 4 vCPUs (AMD EPYC).", "r²SCAN+rVV10 relaxation in VASP, 6 runs (99 to 102 atoms): 333 to 955 s each on 16 vCPUs (AMD EPYC, Intel Xeon).", "r²SCAN response to a field in VASP, 4 runs (99 to 102 atoms): 738 to 2,007 s each on 16 vCPUs (AMD EPYC, Intel Xeon).", "r²SCAN response to a field in VASP (again, by damped steps, as the Born charges had missed their sum rule), 2 runs (99 to 102 atoms): 1,558 to 2,524 s each on 16 vCPUs (AMD EPYC).", "r²SCAN+rVV10 force constants in VASP, 4 runs (99 to 102 atoms): 476 to 760 s each on 16 vCPUs (AMD EPYC, Intel Xeon).", "r²SCAN+rVV10 elastic constants in VASP, 6 runs (99 to 102 atoms): 838 to 1,487 s each on 16 vCPUs (AMD EPYC, Intel Xeon).", "HSE06 levels in VASP, 4 runs (99 to 102 atoms): 134 to 180 s each on 16 vCPUs (AMD EPYC, Intel Xeon).", "r²SCAN optical spectrum in VASP, 4 runs (99 to 102 atoms): 474 to 661 s each on 16 vCPUs (AMD EPYC, Intel Xeon).", "melt and quench on the learned potential PET-MAD-S 1.6, 2 runs (99 atoms): 7,281 to 7,884 s each on 4 vCPUs (AMD EPYC)."]}